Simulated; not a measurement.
{"formula": "Y3Ni4Sn2Si2", "space_group": "Immm", "property": "relaxed structure and formation energy", "method": {"name": "r²SCAN", "program": "dft", "known_error": "On alloys and other crystals with few anions or none in our tests, it missed measured formation enthalpies by 0.05 eV per atom and volumes by 1.5% on average. Its competing phases and elements may have used any of our builds. Put on one zero, their energies agreed within 0.13 meV per atom in nine of ten, but about one magnetic run in fifty ended in another state."}, "notes": ["A learned potential took the relaxation's first steps, and DFT finished it. No distortion of lower symmetry was looked for, except any that an order of spins or orbitals brings, so the crystal may be unstable against one.", "The values with spin–orbit coupling rest on a further run, with no atom moved. All the others leave it out.", "The hull is built from a list of measured and predicted phases of these elements, in the same method. Most of those were relaxed by a learned potential and then loosely by DFT, which in a few left the potential's cell as it was.", "In our tests the cohesive energies of 22 transition metals missed by 0.4 eV per atom on average, and a compound carries its elements' errors in proportion.", "The states at the Fermi level are averaged over about 0.1 eV.", "A label such as Y1 counts that element's sites, in the structure's order.", "Our list of phases has no other structure of this formula, so none was compared.", "r²SCAN puts grey tin, the reference for Sn, about 0.1 eV per atom too far below white tin, the metal (against the real difference in Mehl et al., arXiv:2010.07168). So a metal's formation energy can be about 0.1 eV too high for each Sn atom, as our fit to measured intermetallics also finds, with a wide scatter. That changes its energy above the hull only where elemental Sn is a competing phase."], "structure": {"cell": {"a": 4.25, "b": 6.592, "c": 14.031}, "sites": [["Y", "2a", 0, 0, 0], ["Y", "4j", 0.5, 0, 0.3746], ["Ni", "8l", 0, 0.3157, 0.3492], ["Sn", "4i", 0, 0, 0.2201], ["Si", "4h", 0, 0.1834, 0.5]], "relaxed_in": "r²SCAN", "before_relaxation": {"source": "a calculated one from the Open Quantum Materials Database", "space_group": "Immm", "cell": {"a": 4.261, "b": 6.63, "c": 14.141}, "sites": [["Y", "2a", 0, 0, 0], ["Y", "4j", 0.5, 0, 0.3753], ["Ni", "8l", 0, 0.3143, 0.3484], ["Sn", "4i", 0, 0, 0.2205], ["Si", "4h", 0, 0.1831, 0.5]]}}, "values": {"formation_energy_eV_per_atom": -0.689, "energy_above_hull_meV_per_atom": 94, "cohesive_energy_eV_per_atom": 4.95, "band_gap_eV": 0.0, "states_at_fermi_level_per_eV_per_atom": 0.67, "unenhanced_sommerfeld_coefficient_mJ_per_K2_per_mol_of_atoms": 1.59, "density_g_per_cm3": 6.72, "volume_Å3_per_atom": 17.87, "magnetic_order": "none", "formation_energy_with_spin_orbit_eV_per_atom": -0.69, "band_gap_with_spin_orbit_eV": 0.0, "states_at_fermi_level_with_spin_orbit_per_eV_per_atom": 0.67, "dimensions_of_bonding": 3, "is_polar": false, "nearest_neighbours_Å": {"Ni–Si": 2.29, "Ni–Sn": 2.63, "Y–Si": 2.98, "Y–Ni": 3.0}, "neighbours": {"Y1": "4 Si at 2.98 Å, 2 Sn at 3.09 Å and 8 Ni at 3.24 Å", "Y2": "6 Ni (4 at 3.00 and 2 at 3.37 Å), 4 Si at 3.01 Å, 4 Sn (2 at 3.04 and 2 at 3.55 Å) and 1 Y at 3.52 Å", "Ni": "1 Si at 2.29 Å, 1 Ni at 2.43 Å, 3 Sn (2 at 2.63 and 1 at 2.76 Å) and 5 Y (2 at 3.00, 2 at 3.24 and 1 at 3.37 Å)", "Sn": "6 Ni (4 at 2.63 and 2 at 2.76 Å) and 5 Y (2 at 3.04, 1 at 3.09 and 2 at 3.55 Å)", "Si": "2 Ni at 2.29 Å, 1 Si at 2.42 Å and 6 Y (2 at 2.98 and 4 at 3.01 Å)"}, "lowest_mixture_of_other_formulas": [{"formula": "YNiSn", "space_group": "Pnma", "share_of_atoms": 0.545, "formation_energy_eV_per_atom": -0.708, "structure_is_from": "the Materials Project"}, {"formula": "YNi2Si2", "space_group": "I4/mmm", "share_of_atoms": 0.455, "formation_energy_eV_per_atom": -0.873, "structure_is_from": "the Materials Project"}], "energy_above_that_mixture_meV_per_atom": 94}, "notes_on_the_results": {"notes": ["The formation energy is relative to hcp Y (ferromagnetic in r²SCAN, unlike the real metal; the moments lower that metal by about 40 meV per Y atom), ferromagnetic fcc Ni, grey Sn and diamond Si.", "No lower state came from starting with parallel or opposed spins."]}, "run_times": {"relaxation_and_ground_state": ["The learned potential PET-OMat, first guess at the structure, which DFT may not use (11 atoms): 12 s on 4 vCPUs (AMD EPYC).", "r²SCAN single point, 8 runs (11 atoms): from 15 s (200 k-points, light settings) to 40 s (200 k-points, spin-polarised, light settings) on 4 vCPUs (Intel Xeon), summing to 3.8 min.", "r²SCAN single point, 3 runs (spin-polarised, light settings): from 16 s (11 atoms, 200 k-points) to 30 s (22 atoms, 100 k-points) on 16 vCPUs (Intel Xeon), summing to 71 s.", "r²SCAN relaxation (11 atoms, 192 k-points, 6 steps): 7 s on 16 vCPUs (AMD EPYC).", "r²SCAN single point with band energies (11 atoms, 243 k-points, bands at 193 k-points): 16 s on 16 vCPUs (Intel Xeon).", "r²SCAN single point with density of states (11 atoms, 135 k-points, 1,080-point k-mesh for the density of states): 16 s on 16 vCPUs (Intel Xeon).", "r²SCAN+SOC single point with density of states (11 atoms, 135 k-points, 1,080-point k-mesh for the density of states): 87 s on 16 vCPUs (Intel Xeon).", "Together these used 69 vCPU-minutes."]}}